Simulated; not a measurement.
{"formula": "BaCuInSe3", "space_group": "Cmcm", "property": "lattice thermal conductivity", "of": {"temperature_K": 300}, "method": {"name": "the phonons' Boltzmann equation with three-phonon, four-phonon and isotope scattering, and wave-like tunnelling between branches, on forces from r²SCAN+rVV10", "program": "The DFT code, phono3py 4.13 and FourPhonon 1.3, with our own scripts for the force constants", "known_error": "In our test of r²SCAN near 300 K on 7 crystals with such strongly damped phonons, it was typically a factor of 1.4 from the measured value, and mostly too low."}, "notes": ["The crystal is taken as perfectly ordered, and any mixing of its elements on one kind of site, as in a solid solution, would usually lower the conductivity, and greatly if their masses differ widely.", "The conductivity is a mean over directions, for the perfect lattice as it is at 0 K, whether or not that survives to this temperature.", "The force constants were fitted to the forces in 118 randomly displaced supercells, without the long-range forces of Born charges, for which the crystal's gap in r²SCAN+rVV10 is too narrow.", "The strongest bonds set the cubic forces' share, which says little of a loosely held atom.", "The carriers' medians are weighted by the heat that each mode carries, and that of the free path needn't be the product of the other two. These medians follow whichever modes still carry the heat, so more scattering can raise them.", "The carriers' speed along a direction is only its part that way, and the figures that name no direction are of the mean.", "Branches are counted from the lowest at each wavevector.", "The phonons' mesh has 750 wavevectors, and a listed mode's share of the heat is that of all its equivalent wavevectors together. The modes nearest Γ also stand for the longer waves that the mesh misses, so their shares, and those of the lowest frequencies, depend on the mesh.", "Tunnelling between branches is in the conductivity, and is left out of the shares of the heat and of the medians.", "An element's sites are numbered in the order in which the structure lists them.", "Wavevectors q are in the reciprocal axes of the conventional cell.", "The remaining notes are on the crystal's structure and ground state.", "r²SCAN+rVV10 puts Cu's and Ag's filled d levels too high, so such a compound's gap is typically 0.6 to 1.1 eV too narrow, and can close."], "caution": "Some of these results are doubtful; see the notes after them.", "structure": {"cell": {"a": 4.119, "b": 13.464, "c": 10.62}, "sites": [["Ba", "4c", 0, 0.2519, 0.25], ["Cu", "4c", 0, 0.541, 0.25], ["In", "4a", 0, 0, 0], ["Se", "4c", 0, 0.9384, 0.25], ["Se", "8f", 0, 0.3663, 0.5507]], "relaxed_in": "r²SCAN+rVV10", "starting_structure": "a calculated one from the Open Quantum Materials Database"}, "values": {"conductivity_W_per_m_K": 1.2, "conductivity_by_axis_W_per_m_K": {"a": 1.8, "b": 0.84, "c": 0.85}, "isotopically_pure_conductivity_W_per_m_K": 1.2, "conductivity_in_100_nm_grains_W_per_m_K": 0.97, "conductivity_by_axis_within_one_100_nm_grain_W_per_m_K": {"a": 1.5, "b": 0.65, "c": 0.77}, "frequency_below_which_heat_is_carried_in_100_nm_grains_cm-1": {"50%": 48, "90%": 109}, "percent_of_heat_by_the_lowest_three_branches_in_100_nm_grains": 48, "lattice_thermal_diffusivity_mm2_per_s": 0.7, "isochoric_heat_capacity_MJ_per_m3_K": 1.64, "heat_carriers": {"median_free_path_nm": 7.7, "median_speed_km_per_s": 1.7, "median_lifetime_ps": 4.8, "percent_of_heat_capacity_that_carries_half_the_heat": 1.6}, "heat_carriers_along_the_best_direction": {"median_speed_km_per_s": 1.5, "median_lifetime_ps": 3.8, "percent_of_heat_capacity_that_carries_half_the_heat": 1.5}, "heat_carriers_along_the_worst_direction": {"median_speed_km_per_s": 1.2, "median_lifetime_ps": 8.4, "percent_of_heat_capacity_that_carries_half_the_heat": 0.25}, "frequency_below_which_heat_is_carried_cm-1": {"50%": 41, "90%": 103}, "percent_of_heat_by_frequency_cm-1": {"0 to 20": 17, "20 to 40": 32, "40 to 60": 22, "60 to 80": 11, "80 to 100": 7, "100 to 120": 5, "120 to 140": 3, "over 140": 3}, "percent_of_heat_by_branch": {"1": 16, "2": 16, "3": 24, "4": 5, "5": 7, "6": 3, "7 to 36": 29}, "modes_that_carry_the_most_heat": [{"branch": 3, "at": "q = (1/15, 0, 0)", "equivalent_wavevectors": 2, "frequency_cm-1": 23, "speed_km_per_s": 4.1, "lifetime_ps": 40, "percent_of_heat": 4.9}, {"branch": 3, "at": "q = (0, 1/5, 0)", "equivalent_wavevectors": 2, "frequency_cm-1": 16, "speed_km_per_s": 3.3, "lifetime_ps": 71, "percent_of_heat": 4.8}, {"branch": 2, "at": "q = (1/15, 1/5, 0)", "equivalent_wavevectors": 4, "frequency_cm-1": 15, "speed_km_per_s": 1.9, "lifetime_ps": 68, "percent_of_heat": 3.0}, {"branch": 3, "at": "q = (1/15, 1/5, 1/5)", "equivalent_wavevectors": 8, "frequency_cm-1": 34, "speed_km_per_s": 3.3, "lifetime_ps": 6.8, "percent_of_heat": 1.7}, {"branch": 3, "at": "q = (1/15, 1/5, 0)", "equivalent_wavevectors": 4, "frequency_cm-1": 28, "speed_km_per_s": 3.8, "lifetime_ps": 9.8, "percent_of_heat": 1.7}, {"branch": 3, "at": "q = (1/15, 0, 1/5)", "equivalent_wavevectors": 4, "frequency_cm-1": 30, "speed_km_per_s": 3.5, "lifetime_ps": 9.9, "percent_of_heat": 1.7}, {"branch": 3, "at": "q = (0, 1/5, 1/5)", "equivalent_wavevectors": 4, "frequency_cm-1": 27, "speed_km_per_s": 3.2, "lifetime_ps": 9.6, "percent_of_heat": 1.3}, {"branch": 3, "at": "q = (0, 0, 1/5)", "equivalent_wavevectors": 2, "frequency_cm-1": 23, "speed_km_per_s": 3.5, "lifetime_ps": 11, "percent_of_heat": 1.2}], "heat_capacity_weighted_anharmonic_linewidth_percent_of_frequency": 5.1, "cubic_forces_at_classical_thermal_displacements_percent_of_harmonic": 27, "four_phonon_percent_of_heat_carrying_phonons_scattering": 8, "tunnelling_percent_of_conductivity": 19}, "ground_state": {"method": "r²SCAN+rVV10", "program": "dft", "energy_above_hull_meV_per_atom": 48, "magnetic_order": "none"}, "notes_on_the_results": {"notes": ["The conductivity would be 7% higher without four-phonon scattering, and 1% lower in the relaxation-time approximation.", "Our own correction for the longest sound waves, which phono3py's mesh samples poorly, gives 9% of the conductivity.", "The grains' walls are taken to scatter every phonon. The conductivity in grains includes 0.22 W/(m K) of tunnelling, which was calculated again with the walls' scattering added to the modes' widths. The values by axis within one grain include tunnelling.", "Tunnelling isn't calculated again for the mean values without four-phonon scattering and with one isotope of each element, but is held at 0.21 W/(m K).", "By the fitted force constants, the lowest optical mode at Γ is 42 cm⁻¹, moving the atoms mostly along a, with 35% of its kinetic energy on Se (34% on Se1), 34% on Ba and 31% on Cu; and the lowest mode of the waves that double the cell, at q = (0, 0, 1/2), is 25 cm⁻¹, moving the atoms mostly along b, with 40% of its kinetic energy on Se (27% on Se2 and 13% on Se1), 29% on Ba and 21% on In. Under 40 cm⁻¹ the fit can be off by tens of cm⁻¹, and can hide a weak instability. A mode can be low because its atoms are heavy, so these shares needn't show which atom is held most loosely.", "At 300 K its phonons are strongly damped. Heat then also shifts their frequencies, which is left out, and can change the value by a third or more.", "A separate calculation of its harmonic spectrum, by frozen waves, found no imaginary mode at its own wavevectors."]}, "run_times": {"this_property": ["Drawing of randomly displaced supercells: 2 s on 4 vCPUs (AMD EPYC).", "r²SCAN+rVV10 single point, 122 runs: from 18 s (48 atoms, 12 k-points) to 1.8 min (60 atoms, 24 k-points) on 16 vCPUs, summing to 83 min.", "phono3py and FourPhonon, phonon Boltzmann transport with three-phonon scattering and randomly sampled four-phonon processes, after a fit of force constants to given forces (12 atoms, 750 three-phonon q-points): 3.9 min on 16 vCPUs (Intel Xeon).", "Together these used 23 vCPU-hours."]}}